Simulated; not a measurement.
{"formula": "NaInPu2Cl8", "space_group": "P2/m", "property": "altermagnetism and spin splitting", "method": {"name": "r²SCAN+U (U = 1 eV on Pu)", "program": "dft", "known_error": "Its classing of a given order agreed with a second analysis for all 137 antiferromagnets in our tests, so it is as sure as the calculated order and structure."}, "notes": ["These values belong to the calculated collinear order, which may well not be the real one, and another order would have others.", "The values leave out spin–orbit coupling.", "The remaining notes are on the crystal's structure and ground state.", "The moments on plutonium are the spins alone, without the orbital moment, which opposes the spin and is usually as large or larger. The real moments on plutonium, and their order, may be quite different, or they may vanish. With five 5f electrons plutonium's real moment is about 1 μB at most, and with six it is zero, so a larger spin here doesn't mean a larger real moment.", "r²SCAN+U can choose the wrong magnetic order, or give one to a crystal that really has none."], "values": {"is_altermagnet": false, "largest_spin_moment_within_a_sphere_μB": 4.7}, "structure": {"cell": {"a": 6.621, "b": 8.658, "c": 6.649, "beta": 93.62}, "sites": [["Na", "1a", 0, 0, 0], ["In", "1b", 0, 0.5, 0], ["Pu", "2l", 0.5, 0.2446, 0.5], ["Cl", "2m", 0.2797, 0, 0.6483], ["Cl", "2n", 0.2826, 0.5, 0.6264], ["Cl", "4o", 0.2552, 0.2277, 0.1649]], "relaxed_in": "r²SCAN+U (U = 1 eV on Pu)", "starting_structure": "a calculated one from the Alexandria database"}, "ground_state": {"method": "r²SCAN+U", "program": "dft", "energy_above_hull_meV_per_atom": 61, "magnetic_order": "antiferromagnetic"}, "notes_on_the_results": {"notes": ["In the calculated order, spins are opposed in all of the Pu–Pu pairs at 4.23 Å and in all at 4.42 Å. The real crystal's pattern can be another.", "It isn't an altermagnet, since an inversion takes one spin's atoms to the other's, which makes the two spins' bands the same at every k-point. None of the orders that were searched is one."]}}